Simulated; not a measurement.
{"formula": "K4(H2P2O7)2·H2O", "space_group": "C2/c", "property": "doping limits", "method": {"name": "r²SCAN supercells of the charged native defects, at one k-point, corrected for their size, and set against HSE06's band edges", "program": "VASP 6.6.1, with our DFT code for the band edges and the permittivity, and pydefect 0.10.1 for the correction", "known_error": "Where two crystals' limits differed by 0.75 eV or more, the one with the lower value had reached the higher measured carrier density in 26 of 26 p-type pairs, mostly against three oxides, and 36 of 47 n-type ones, and in wide gaps the limits can be too hopeful by 0.7 eV or more."}, "notes": ["A limit is the Fermi level at which the first of these native defects costs nothing, and says nothing of whether a dopant dissolves or is shallow.", "The remaining notes are on the crystal's structure and ground state.", "The gap in r²SCAN is typically 20 to 30% too narrow, by our tests."], "structure": {"cell": {"a": 18.031, "b": 6.925, "c": 14.262, "beta": 121.07}, "sites": [["K", "8f", 0.0164, 0.2233, 0.3961], ["K", "8f", 0.2232, 0.4079, 0.3711], ["H", "8f", 0.0494, 0.4122, 0.7868], ["H", "8f", 0.0911, 0.2983, 0.65], ["H", "8f", 0.1461, 0.2398, 0.9665], ["P", "8f", 0.1409, 0.0937, 0.7846], ["P", "8f", 0.1697, 0.4456, 0.0939], ["O", "4e", 0, 0.5009, 0.25], ["O", "8f", 0.0828, 0.1565, 0.6608], ["O", "8f", 0.1112, 0.4856, 0.1377], ["O", "8f", 0.1142, 0.1009, 0.3003], ["O", "8f", 0.148, 0.2394, 0.0389], ["O", "8f", 0.1444, 0.2548, 0.8581], ["O", "8f", 0.1751, 0.4044, 0.5224], ["O", "8f", 0.2354, 0.0826, 0.7962]], "relaxed_in": "r²SCAN", "starting_structure": "a calculated one from the Materials Project"}, "values": {"host_band_gap_eV": 7.12, "p_type_limit_above_valence_band_eV": null, "n_type_limit_below_conduction_band_eV": null, "growth_for_these_limits": "the best for each doping", "are_only_lower_bounds": true}, "ground_state": {"method": "r²SCAN", "program": "our DFT code", "energy_above_hull_meV_per_atom": 14, "magnetic_order": "none"}, "notes_on_the_results": {"notes": ["The limits are from vacancies of K, H, P and O; the vacancy of a whole P₂H₂O₇ ion; interstitial K, H, P and O; the antisites O on K, O on H, O on P, K on O, H on O, P on O, P on H and H on P. Of the sites of O, only three were calculated. Net charges are in brackets, with any spin. With its electrons paired, each is taken at its usual charges, or, if it has none, at growing charges of both signs, up to one that is too great for it, and beyond 4 only as far as its ions' full charges lead. Unpaired electrons are tried where one of those states has a level for them. A listed state needn't be the defect's stable one anywhere in the gap, and at a high charge may include carriers that the host traps beside it. No molecular ion was calculated as an interstitial. The supercell has 116 atoms, and its images lie 9.7 Å apart. There, at one mean-value k-point, away from Γ, VASP relaxed 160 defect structures with PBEsol, and then, with r²SCAN, each defect's best at each charge that it held. A relaxation stops, often at its first step in the second functional, once it is predicted to gain under 4 meV more in the first or 8 meV in the second, and that gain is counted. One that runs out of steps may have up to 50 meV left. The size correction (after Kumagai and Oba) uses a static permittivity of 5.0 to 5.6 by axis.", "Aligned by the mean electrostatic potential, HSE06's valence-band top lies 0.83 eV below r²SCAN's, and its conduction-band bottom 0.28 eV above r²SCAN's, whose gap is 6.01 eV with the supercell's settings. HSE06 can make a gap this wide too narrow, and both limits too hopeful. In our tests the limits were up to 0.7 eV too hopeful in main-group oxides and nitrides, and the gaps fell shortest in salts, while those of titanates and a tantalate were about right. The chemical potentials are bounded by the crystal's competing phases, calculated in our DFT code with r²SCAN at 0 K, and by H₂ and O₂ at 1000 K and 1 bar, with free energies from CODATA and the NIST-JANAF tables. Any lower form of its own formula is ignored. These energies put the crystal 14 meV per atom above its competing phases of other formulas, which is within the functional's error, so it is taken as level with them, which narrows the chemical potentials' range or fixes them.", "p-type limit: not settled, since a calculation gave no energy for interstitial P (5+) and P on H (4+), which might pin first. The structures that did settle put it at 1.85 eV or more, counted from the valence-band top into the gap. With the Fermi level at that value, interstitial H (+) costs nothing. This is with chemical potentials, counted from the elements at 0 K, of −3.91 eV for K, −1.18 eV for H, −5.04 eV for P and −1.10 eV for O, in equilibrium with O₂ gas at 1000 K and 1 bar, solid KPO₃ from the Materials Project, solid KH₂PO₄ from the Materials Project and solid KHP₂O₆ from our own calculations.", "In that growth, with the Fermi level at the valence-band top, the formation energies, in the order in which the donors would pin it, are −1.85 eV for interstitial H (+), −2.99 eV for the O vacancy (2+), −1.42 eV for the P₂H₂O₇ vacancy (2+), −0.55 eV for interstitial K (+), −1.35 eV for the P₂H₂O₇ vacancy (3+, spin 1/2), 0.24 eV for H on O (+), 0.74 eV for K on O (+), 1.56 eV for the O vacancy (+, spin 1/2), 1.83 eV for O on H (+), 4.46 eV for P on O (2+, spin 1/2), 2.86 eV for O on K (+, spin 1), 3.71 eV for the P₂H₂O₇ vacancy (+, spin 1/2), 5.12 eV for P on O (+) and 8.13 eV for O on P (+). Where a defect costs more at a greater charge, by these energies it never takes that charge with the Fermi level in the gap. For a lower form of interstitial K (+), K on O (3+) and P on O (3+) there is only a rough estimate from PBEsol, by which each would pin the Fermi level later. Interstitial H (+) has 1 O at 1.08 Å.", "n-type limit: not settled, since a calculation gave no energy for the P vacancy (5−) and interstitial O (2−), which might pin first. The structures that did settle put it at 3.04 eV or more, counted from the conduction-band bottom into the gap. With the Fermi level at that value, the H vacancy (−) costs nothing. This is with chemical potentials, counted from the elements at 0 K, of −2.70 eV for K, −0.71 eV for H, −3.44 eV for P and −2.04 eV for O, in equilibrium with H₂ gas at 1000 K and 1 bar, solid KPO₃ from the Materials Project, solid KH₂PO₄ from the Materials Project and solid K₅P₃O₁₀ (structure by analogy).", "In that growth, with the Fermi level at the conduction-band bottom, the formation energies, in the order in which the acceptors would pin it, are −3.04 eV for the H vacancy (−), −2.40 eV for the K vacancy (−), −1.13 eV for interstitial H (−), −3.78 eV for H on P (4−), −1.49 eV for O on K (2−, spin 1/2), 0.24 eV for O on P (3−), 1.21 eV for O on H (−), 2.50 eV for O on P (2−, spin 1/2), 2.08 eV for O on K (−), 3.45 eV for K on O (−), 3.56 eV for P on O (−) and 6.38 eV for O on P (−). For O on K (3−), O on H (3−), O on H (2−), O on P (5−), K on O (3−) and a lower form of H on P (4−) there is only a rough estimate from PBEsol, by which each would pin the Fermi level later. Around the H vacancy (−), its nearest O (at first 1.02 Å away) moves about 0.3 Å outwards.", "O on H (3+) is left out, since it doesn't hold that charge here, and takes electrons from the valence band or from distant atoms. O on P (7−), P on O (3−) and P on O (2−) are left out, since each doesn't hold that charge here, and gives electrons to the conduction band or to distant atoms. O on K (3+), O on K (2+), O on H (2+), O on P (3+), P on O (5+), P on O (7+), O on P (4−) and H on P (3−) are left out, since each gave no energy, so a limit may in truth lie deeper in the gap. Whether a defect holds a charge was tested only in PBEsol or r²SCAN, so a state that is left out might be held with the Fermi level between r²SCAN's band edge and HSE06's. One of the runs for each of O on K (+, spin 1), O on H (3+), K on O (3+), P on O (3+), O on K (−), O on K (3−), O on H (−), O on H (3−), O on P (3−), O on P (5−) and O on P (7−) gave no usable energy, so a cheaper form may have been missed."]}, "run_times": {"this_property": ["Our DFT code, r²SCAN single point (58 atoms, 24 k-points): 20 s on 16 vCPUs (Intel Xeon).", "Our DFT code, HSE06 single point with band energies (58 atoms, 12 k-points, bands at 1 k-point): 8.8 min on 32 vCPUs (Intel Xeon).", "Our DFT code, r²SCAN single point with band energies (58 atoms, 30 k-points, bands at 4 k-points): 28 s on 16 vCPUs (Intel Xeon).", "Our DFT code, r²SCAN DFPT Γ-point phonons, permittivity and Born charges with their ground state (58 atoms, 24 k-points, further k-points of its own for the field's response): 7.4 min on 16 vCPUs (Intel Xeon).", "pydefect, finite-size charge corrections, 132 runs: 2 to 4 s each on 4 vCPUs, summing to 5.5 min.", "Our DFT code, r²SCAN DFPT permittivity and Born charges with their ground state (58 atoms, 24 k-points, further k-points of its own for the field's response): 73 s on 16 vCPUs (Intel Xeon).", "Our DFT code, RPA@r²SCAN dielectric matrix at one q-point with its ground state (58 atoms, 3 k-points, 3,182 empty bands, 100 eV screening cutoff): 7.8 min on 16 vCPUs (Intel Xeon).", "Our DFT code, DD-RSH-CAM single point (58 atoms, 12 k-points): 3.9 min on 32 vCPUs (Intel Xeon).", "Our DFT code, DD-RSH-CAM's screened stand-in single point with band energies (58 atoms, 12 k-points, bands at 1 k-point): 4.1 min on 32 vCPUs (Intel Xeon).", "Its runs, timed or not, include those on the perfect crystal, and any on an element, but not those behind its hull of competing phases."]}}